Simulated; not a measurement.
{"formula": "Co2Ti3W(PO4)6", "space_group": "R3", "property": "Bader charges", "method": {"name": "r²SCAN+U (U = 2.3 eV on Co, 1.4 eV on Ti and 3 eV on W), with Bader's analysis of the density", "program": "our DFT code", "known_error": "In our tests on over 100 crystals, our DFT code's and VASP's mean charges of an element differed by 0.01 e in the median, and by about 0.3 e at most, in perchlorates, where our DFT code's match a calculation with all the electrons."}, "notes": ["Sites are numbered by element in the order of the structure's list, and are given only where an element's atoms differ by 0.05 e or more.", "A Bader charge is not an oxidation state: in a salt it's usually smaller, and in an alloy it also counts how the atoms share the space.", "Our own script averages the atoms' charges, and gives any maximum of the density on a bond between two like atoms of a non-metal or metalloid to those atoms.", "The values leave out spin–orbit coupling.", "The remaining notes are on the crystal's structure and ground state.", "The gap in r²SCAN+U may be too narrow, but a U on Mo or W can also open a gap in a crystal that is really a metal.", "The magnetic orders were compared without spin–orbit coupling, which is strong on W, and can change which is lowest.", "r²SCAN+U can choose the wrong magnetic order, or give one to a crystal that really has none."], "caution": "The crystal's structure or ground state is in some doubt; see the notes after the results.", "structure": {"cell": {"a": 8.657, "c": 20.544}, "sites": [["Co", "3a", 0, 0, -0.0015], ["Co", "3a", 0, 0, 0.4948], ["Ti", "3a", 0, 0, 0.1358], ["Ti", "3a", 0, 0, 0.3493], ["Ti", "3a", 0, 0, 0.6419], ["W", "3a", 0, 0, 0.8594], ["P", "9b", 0.0086, 0.2973, 0.2446], ["P", "9b", 0.0391, 0.6711, 0.4135], ["O", "9b", 0.0275, 0.198, 0.3033], ["O", "9b", 0.0094, 0.8338, 0.4164], ["O", "9b", 0.021, 0.1964, 0.9257], ["O", "9b", 0.1308, 0.6752, 0.476], ["O", "9b", 0.1329, 0.4652, 0.849], ["O", "9b", 0.1541, 0.6803, 0.3545], ["O", "9b", 0.1641, 0.6875, 0.7365], ["O", "9b", 0.173, 0.4877, 0.2393]], "relaxed_in": "r²SCAN+U (U = 2.3 eV on Co, 1.4 eV on Ti and 3 eV on W)", "starting_structure": "a calculated one from the Materials Project"}, "values": {"mean_charges_e": {"Co": 1.47, "Ti": 2.39, "W": 2.23, "P": 3.91, "O": -1.49}, "charges_of_unlike_sites_e": {"Co1": 1.43, "Co2": 1.52, "Ti1": 2.21, "Ti2": 2.48, "Ti3": 2.47, "O1": -1.44, "O2": -1.49, "O3": -1.52, "O4": -1.52, "O5": -1.51, "O6": -1.43, "O7": -1.52, "O8": -1.49}, "mean_basin_volumes_Å3": {"Co": 10.9, "Ti": 7.2, "W": 12.9, "P": 2.8, "O": 15.2}}, "ground_state": {"method": "r²SCAN+U", "program": "our DFT code", "energy_above_hull_meV_per_atom": 25, "magnetic_order": "ferrimagnetic", "kind_of_order_is_decided_in_this_method": false}, "notes_on_the_results": {"notes": ["The remaining notes are on the crystal's structure and ground state.", "The lowest calculated mixture of competing phases rests on the fitted energy of Co, with which that metal's compounds are usually off by 0.1 eV for each of its atoms, and seldom by over 0.3. Alloys and other metal-rich compounds of Co are left out in r²SCAN+U, and one of them might lower the mixture.", "The magnetic order is undecided, since the lowest states are too close to rank with confidence."]}, "run_times": {"this_property": ["Our DFT code, r²SCAN+U single point with Bader charges (36 atoms, 144 k-points, spin-polarised): 6.3 min on 16 vCPUs (AMD EPYC)."]}}